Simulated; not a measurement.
{"formula": "Hf2CN", "space_group": "R-3m", "property": "Raman spectrum", "method": {"name": "harmonic modes at Γ, from force constants by perturbation theory in r²SCAN", "program": "The DFT code, with our own scripts for the modes and their symmetries", "known_error": "In our tests on 8 metals, half of 23 measured Raman lines were met within 2.1%, but three were 13 to 15% off."}, "notes": ["The lines' areas aren't calculated.", "The k-points can move a metal's low modes far: in our tests a denser mesh raised one by half in one metal, and made a large imaginary one real in another.", "The values leave out spin–orbit coupling."], "caution": "Some of these results are doubtful; see the notes after them.", "values": {"lines_allowed_by_symmetry": 2, "strongest_line_cm-1": null, "strongest_line_percent_of_area": null, "strongest_line_efficiency_1e-9_per_cm_per_sr": null, "total_efficiency_1e-9_per_cm_per_sr": null, "lines": [{"frequency_cm-1": 122, "symmetry": "Eg", "kinetic_energy_and_motion": "Hf 100%"}, {"frequency_cm-1": 222, "symmetry": "A1g", "kinetic_energy_and_motion": "Hf 100%"}], "optical_modes_by_where_symmetry_allows_them": {"Raman": "A1g + Eg", "infrared": "2A2u + 2Eu"}}, "structure": {"cell": {"a": 3.242, "c": 15.892}, "sites": [["Hf", "6c", 0, 0, 0.2514], ["C", "3a", 0, 0, 0], ["N", "3b", 0, 0, 0.5]], "relaxed_in": "r²SCAN", "starting_structure": "a calculated one from the Materials Project"}, "ground_state": {"method": "r²SCAN", "program": "dft", "energy_above_hull_meV_per_atom": 9, "magnetic_order": "none"}, "notes_on_the_results": {"notes": ["In r²SCAN the crystal has no gap, so any laser would be in resonance.", "A separate calculation of its harmonic spectrum, by frozen waves, found no imaginary mode at its own wavevectors.", "The remaining notes are on the crystal's structure and ground state.", "The crystal lies 9 meV per atom above another structure of this formula, one from our own calculations in space group I4_1/amd."]}, "run_times": {"this_property": ["r²SCAN DFPT Γ-point phonons with their ground state (4 atoms, 4,000 k-points): 26 min on 16 vCPUs (Intel Xeon)."]}}